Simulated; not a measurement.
{"formula": "Ru", "space_group": "P6_3/mmc", "property": "electron–phonon coupling and superconductivity", "method": {"name": "Harmonic phonons and their coupling to the electrons by linear response in r²SCAN, without spin–orbit coupling, and then the isotropic Eliashberg equations, with an assumed μ* of 0.13, the conventional value (arXiv:cond-mat/9604124), which we take at the phonons' root mean square energy", "program": "dft", "known_error": "In our tests on 39 superconductors it gave 0.3 to 5.5 times the measured transition temperature, and typically 1.3 times, on 20 its λ was typically 1.5 times the value inferred from experiment, and a few metals that hardly superconduct, or don't, got transitions of up to 12 K."}, "notes": ["The mesh of phonons stands for a supercell 13 Å wide. The electrons' smearing of 0.4 eV, with which the phonons were calculated, can hide a weak charge-density wave. For the sums over the Fermi surface, the phonons and their coupling were interpolated onto a much denser mesh.", "Our own script gets the gap at 0 K, which is Δ and not 2Δ, from the isotropic transition by Mitrović's fit, the coherence length from that gap, and the penetration depth from λ and the plasma energy, as means over directions for a crystal without defects.", "The remaining notes are on the crystal's structure and ground state.", "A crystal with this formula and space group has been made, but this one began from another, predicted structure, and needn't have the same arrangement of atoms."], "caution": "Some of these results are doubtful; see the notes after them.", "values": {"electron_phonon_coupling_lambda": 0.89, "three_lowest_branches_share_of_lambda_percent": 44, "most_strongly_coupled_share_of_the_zone_that_gives_half_of_lambda_percent": 33, "superconducting_temperature_K": 10, "superconducting_temperature_at_other_mu_star_K": {"0.10": 12, "0.16": 7.9}, "superconducting_temperature_anisotropic_K": 10, "superconducting_temperature_by_mcmillans_formula_K": 10, "superconducting_temperature_by_allen_and_dynes_formula_K": 11, "superconducting_gap_meV": 1.6, "gap_spread_percent": 34, "london_penetration_depth_nm": 32, "coherence_length_nm": 41, "sommerfeld_coefficient_with_phonon_enhancement_mJ_per_K2_per_mol_of_formula_units": 4.7, "states_of_both_spins_at_fermi_level_per_eV_per_atom": 1.05, "plasma_energy_eV": 8.5, "root_mean_square_fermi_speed_1e6_m_per_s": 0.6, "coupling_weighted_logarithmic_mean_phonon_energy_meV": 18, "coupling_weighted_root_mean_square_phonon_energy_meV": 20, "lambda_times_mean_square_phonon_energy_meV2": 350, "phonon_energy_below_which_half_of_lambda_lies_meV": 18, "highest_phonon_energy_meV": 32}, "measured": ["Measured on Ru (A3, P63/mmc): Sommerfeld coefficient 2.8 mJ/(K²·mol of atoms).", "Measured on Ru (hcp, P63/mmc): electron–phonon coupling constant 0.47.", "Measured on Ru (hexagonal, P63/mmc): superconducting temperature 0.49 K (zero magnetic field).", "Measured on Ru (hexagonal, P63/mmc): superconducting temperature 0.51 K."], "structure": {"cell": {"a": 2.688, "c": 8.652}, "sites": [["Ru", "2a", 0, 0, 0], ["Ru", "2c", "1/3", "2/3", 0.25]], "relaxed_in": "r²SCAN", "starting_structure": "a calculated one from the Alexandria database"}, "ground_state": {"method": "r²SCAN", "program": "dft", "energy_above_hull_meV_per_atom": 89, "magnetic_order": "none"}, "notes_on_the_results": {"notes": ["The anisotropic transition temperature is from equations that let the gap vary over the Fermi surface, and follow the density of states away from the Fermi level. At a quarter of that temperature, the middle 90% of the states at the Fermi level have gaps of 1.33 to 1.88 meV, a spread of 34% of their mean.", "With an eighth of the points on the mesh for the Fermi surface, λ comes out 1% lower, and the transition 0.2 K lower. The full mesh's density of states is within 3% of the converged one. The phonons' own mesh wasn't refined. At q = (0.5, 0, 0) and q = (0.5, 0, 0.5) in the reciprocal axes of the cell that is given, where a distortion would double the primitive cell, the phonons are merely interpolated, so an instability there could be missed.", "The remaining notes are on the crystal's structure and ground state.", "Another structure of this formula, a measured one (COD 9017842) in space group P6_3/mmc too but with its atoms arranged differently, lies 88 meV per atom below the crystal."]}, "run_times": {"this_property": ["r²SCAN single point (4 atoms, 243 k-points): 5 s on 4 vCPUs (AMD EPYC).", "r²SCAN relaxation (4 atoms, 980 k-points, 6 steps): 10 s on 4 vCPUs (AMD EPYC).", "r²SCAN relaxation (4 atoms, 5,000 k-points, 4 steps): 8 s on 16 vCPUs (AMD EPYC).", "r²SCAN DFPT electron–phonon coupling with its ground state, Boltzmann resistivity and Eliashberg equations (4 atoms, 400 k-points, 50-point q-mesh, 10,800-point fine k- and q-mesh): 40 min on 16 vCPUs (AMD EPYC).", "Together these used 11 vCPU-hours."]}}